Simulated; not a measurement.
{"formula": "Y2CoSi", "space_group": "Amm2", "property": "Bader charges", "method": {"name": "r²SCAN, with Bader's analysis of the density", "program": "our DFT code", "known_error": "In our tests on over 100 crystals, our DFT code's and VASP's mean charges of an element differed by 0.01 e in the median, and by about 0.3 e at most, in perchlorates, where our DFT code's match a calculation with all the electrons."}, "notes": ["Sites are numbered by element in the order of the structure's list, and are given only where an element's atoms differ by 0.05 e or more.", "A Bader charge is not an oxidation state: in a salt it's usually smaller, and in an alloy it also counts how the atoms share the space.", "Our own script averages the atoms' charges, and gives any maximum of the density on a bond between two like atoms of a non-metal or metalloid to those atoms.", "Electrons between the atoms, as in an electride, count as an atom's unless the density has a maximum there.", "The remaining notes are on the crystal's structure and ground state.", "r²SCAN puts the magnetic metals Cr, Fe and Co too low in energy beside many of their compounds, so one that has been made can seem unstable, most of all where that element is among its competing phases.", "r²SCAN can give a metal moments that are too large, or that the real one lacks, and can choose the wrong order."], "structure": {"cell": {"a": 4.012, "b": 4.008, "c": 10.781}, "sites": [["Y", "2a", 0, 0, 0], ["Y", "2b", 0.5, 0, 0.2794], ["Co", "2a", 0, 0, 0.7065], ["Si", "2b", 0.5, 0, 0.574]], "relaxed_in": "r²SCAN", "starting_structure": "a calculated one from the Open Quantum Materials Database"}, "values": {"mean_charges_e": {"Y": 1.54, "Co": -1.39, "Si": -1.69}, "charges_of_unlike_sites_e": {"Y1": 1.57, "Y2": 1.51}, "mean_basin_volumes_Å3": {"Y": 17.1, "Co": 24.9, "Si": 27.5}}, "ground_state": {"method": "r²SCAN", "program": "our DFT code", "energy_above_hull_meV_per_atom": 73, "magnetic_order": "ferromagnetic"}, "run_times": {"this_property": ["Our DFT code, r²SCAN single point with Bader charges (4 atoms, 2,600 k-points, spin-polarised): 1.7 min on 16 vCPUs (AMD EPYC)."]}}